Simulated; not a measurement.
{"defect": "a dangling bond on O, backed by two Hf", "passivant": "F in place of the O", "place": "1.4 Å into the amorphous HfO₂ from interface 2, monolayer WS₂ over amorphous HfO₂", "stack": "amorphous HfO₂ on monolayer WS₂", "series": ["one dangling bond's passivants (at H198, a dangling bond on O, backed by two Hf) in a stack of amorphous HfO₂ on monolayer WS₂, by the passivant", "F in place of the O on the dangling bonds in a stack of amorphous HfO₂ on monolayer WS₂", "F in place of the X (X is the site's own atom), at the dangling bond that H198 leaves in a stack of amorphous HfO₂ on monolayer MoS₂, and in stacks of the same bonding, by the sheet's metal"], "model": "The clean cell has 198 atoms and is 12.7 × 11.0 Å in the plane. It repeats 6 Å of monolayer WS₂ and 13 Å of amorphous HfO₂, with no vacuum. The periodic stack alternates unstrained monolayer WS₂ with amorphous HfO₂, whose outermost O atoms are 11 Å apart, across van der Waals gaps. One S atom has a weak bond of 2.9 Å to an exposed Hf. The oxide's faces have 2.9 hydroxyl groups per nm². The oxide was melted and quenched alone, between flat walls, on the learned potential NEP89, and then annealed on the learned potential PET-MAD, while a restraint kept the film from polarising along the normal. This one was chosen from 8 that r²SCAN+rVV10 relaxed, by their energies, gaps, built-in fields and odd coordinations. It was made with Mo, of which W then replaced all. r²SCAN+rVV10 aged it by keeping whichever of 294 local disturbances lowered it without ordering the glass further, and relaxed its atoms and its period. It is one model of many possible local structures.", "method": "Plane-wave PAW DFT in our DFT code, with waves that fade out about a cutoff of 510 eV and end at 561, the one k-point (¼, ¼, ¼) and 0.01 eV of Gaussian smearing. The meta-GGA r²SCAN and the screened hybrid HSE06 each relaxed all the atoms, at a fixed lattice. In this stack r²SCAN has rVV10 and HSE06 has D3(BJ), and the others have no dispersion. In the model that corrects for periodic images, the sheet has its bulk crystal's permittivities over one layer's spacing, and a further 0.6 Å of vacuum, with smoothed edges, parts it from the insulator on each side. That width was fitted to the far atoms' potentials in 58 charged states of such stacks with glasses, and in five with h-BN. The learned potential PET-MAD, which knows no charge, relaxed 9 starts of the bare defect and 11 with the passivant, and proposed their forms. Rough neutral single points, and then the relaxed states' orbitals, suggested which charges could be stable with the Fermi level between about -1.3 and 3.7 eV on HSE06's scale below. No charge past ±4 was tried, nor past ±2 in a cell that differs from the clean one only by an O atom or an added H. r²SCAN relaxed the likeliest forms, and any that were built by rule, with the charge +1, 0 or −1 when bare and 0 with the passivant. HSE06 relaxed the lowest of them, and further starts. Each charge's lowest state was then solved again with a free spin and a search for lower electronic states. A charge counts only if it stays at the defect, and its periodic images are removed by this study's own solution of Komsa and Pasquarello's model for layered dielectrics. The single points are only of the charges that HSE06 holds. So small a cell can't show a shallow level. A layer's band edges are calculated apart, in the same functional on a k-mesh, and lined up by the potential at its inner atoms. They are the bulk material's, and lack a thin layer's confinement, though a monolayer's are those of the lone sheet. A crystal's have r²SCAN's shift from spin–orbit coupling, which nothing else has, and a glass's lie in the tails of its bands. No energy has vibrations or temperature.", "known_errors": "Against 10 measured activation energies of H₂'s reaction with dangling bonds and of the H's loss, with zero-point terms, HSE06 was 0.35 eV off on average (16% of their size). That missed our marks, but beat predicting no change between like cases. The others' mean misses were: HISS 0.36 eV (17%), r²SCAN 0.39 eV (18%). At the Si and Ge of a channel, its barriers counted from H₂ in the gas were on average 0.33 eV too low (21%), and its energies to free an H atom 0.48 eV too high (18%). Some of the measured barriers count from H₂ dissolved in the oxide, which could move that first error by 0.1 eV (6%) either way. Those are all in Si, SiGe, SiC or SiO₂, and no other material's, passivant's or step's energy was checked. r²SCAN's anharmonic X–H stretches were on average 2.6% from 12 measured ones, some of them on free surfaces. That failed our check, as it did no better between like cases than predicting no change. Against 10 measured levels of dangling bonds at Si and SiC under SiO₂, HSE06 was 0.58 eV off on average (28% of the gap). That failed our check, as it did no better between like cases than predicting no change. On Si its +1/0 levels were on average 0.31 eV too low (28%), and its 0/−1 levels 0.13 eV too high (12%). On SiC those of a C adatom over a second-layer C, which may not be the measured centre, were 2.01 eV too high (62%). Against 46 measured levels of main-group defects in bulk crystals, placed in the middle of such stacks' channels, HSE06 gave a value for 43, and was 0.13 eV off on average (7% of the gap). That missed our marks, but beat predicting no change between like cases. Against 24 measured levels of transition metals placed likewise, HSE06 was 0.18 eV off on average (13% of the gap). That passed our check. Against 9 measured levels in insulators, which are less surely assigned, HSE06 gave a value for 7, and was 0.54 eV off on average (8% of the insulator's calculated gap), mostly too low. That missed our marks, but beat predicting no change between like cases. Against 36 measured valence offsets at insulators, HSE06 was 0.73 eV off on average (36% of their size), mostly too low. That missed our marks, but beat predicting no change between like cases. HSE06's isotropic hyperfine couplings were a median of 22% from 9 measured ones. That missed our marks, but beat predicting no change between like cases. A 4×4 k-mesh moved r²SCAN's formation energies of seven defects by up to 0.03 eV (about 1%) in a stack on Si that is 12 Å wide, and a Si vacancy's by 0.18 eV (about 5%) in one of 11 Å. The search for forms had one round unless the method says two, and it can miss a lower one, above all in a glass. After one round, a harder search put some charge over 0.1 eV lower in r²SCAN in 18 of 70 random defects, by 0.55 eV on average (19% of those formation energies) and up to 1.3. After two, a third round did so in 8 of 50 others, by 0.47 eV on average (23% of those formation energies) and up to 1.0. A state with fewer than two unpaired electrons had our DFT code's light search for lower electronic states, and its standard one lowered none of 180 such states. In 139 defects, VASP's r²SCAN levels on the same structures differed by 0.02 eV on average (0.8% of the first layer's HSE06 gap). In 73 cases drawn at random, a wider search from another seed found a passivated form over 0.1 eV lower in r²SCAN for 21, by up to 3.44 eV (74% of its binding energy). In 69 cases, VASP's r²SCAN binding energy on the same structures differed by 0.03 eV on average (0.5%).", "notes": ["Bare: The defect may have further levels in its own layer's wider gap, since a charge whose orbital lies in the bands of monolayer WS₂ can't be kept on it here.", "Bare: At a level outside the gap of monolayer WS₂, one of the two charges would in time give its carrier to those bands. It stays at the defect here, since this thin cell's gap is wider or its own atoms hold it.", "With the passivant: No other charge was run, as no form had an orbital at the defect that could take one in that range. This cell can't show a shallow level.", "With the passivant: The defect may have further levels in its own layer's wider gap, since a charge whose orbital lies in the bands of monolayer WS₂ can't be kept on it here."], "conventions": "Edges, levels and orbitals count from each functional's own valence edge of monolayer WS₂, where that layer comes nearest to the bare defect. A built-in field makes that edge vary with depth, which moves any energy that changes the charge. A binding energy is what it takes to remove the passivant, and a reaction energy is negative where passivation gives energy off. An energy at an edge or at mid-gap has the Fermi level there in monolayer WS₂, and each defect in its lowest held charge. Atoms keep their numbers in the clean stack, added ones follow those, and z runs across the layers. Each near atom is at its periodic image nearest the defect, so a bond may cross the cell's edge. An IAO charge is an atom's charge in our DFT code's intrinsic atomic orbitals.", "band_edges_eV": {"HSE06": {"monolayer WS₂": {"valence": 0.0, "conduction": 2.07}, "amorphous HfO₂": {"valence": -1.34, "conduction": 4.22}}, "HISS": {"monolayer WS₂": {"valence": 0.0, "conduction": 2.15}, "amorphous HfO₂": {"valence": -1.78, "conduction": 4.58}}, "TASK": {"monolayer WS₂": {"valence": 0.0, "conduction": 1.78}, "amorphous HfO₂": {"valence": -0.77, "conduction": 4.55}}, "r²SCAN": {"monolayer WS₂": {"valence": 0.0, "conduction": 1.71}, "amorphous HfO₂": {"valence": -0.86, "conduction": 3.56}}}, "reaction_energy_at_mid-gap_eV": {"exchanging atoms with F₂ molecules and O₂ molecules": {"HSE06": -2.48, "HISS": -2.73, "r²SCAN": -2.34}}, "effect on the gap of monolayer WS₂": {"bare, it has the charge −1 across the gap, as a fixed charge or an ionised acceptor; with the passivant, it is neutral across the gap": ["HSE06", "r²SCAN"], "bare, it has a deep level in the gap; with the passivant, it is neutral across the gap": ["HISS"]}, "lowest_held_charges_as_the_Fermi_level_rises_through_that_gap": {"bare": {"HSE06": ["−1"], "HISS": ["0", "−1"], "TASK": ["−1"], "r²SCAN": ["−1"]}, "passivated": {"HSE06": ["0"], "HISS": ["0"], "r²SCAN": ["0"]}}, "charge_transition_levels_eV": {"bare": {"0/−1": {"HSE06": -0.08, "HISS": 0.07, "TASK": -0.34, "r²SCAN": -0.3}}, "passivated": "No deep level was found."}, "agreement_of_the_functionals": {"all_give_the_reaction_with_the_elements_one_sign": true, "all_give_one_effect_on_the_gap": false}, "bare_at_mid-gap_in_HSE06": [{"charge": "−1", "net_spin_moment_mu_B": 0, "atoms": [{"atom": "O97", "bonds_angstrom": {"Hf81": 1.969, "Hf78": 1.99}, "bond_angles_degrees": [116.6], "iao_charge": -0.78, "iao_charge_in_the_clean_stack": -0.79}], "largest_move_of_a_host_atom_angstrom": {"within 5 Å": 0.26, "beyond": 0.15}, "localised_orbitals": [{"eV": -0.92, "spin": "both", "filling": 1.0, "share_on_the_near_atoms": 0.64, "largest_shares": {"O97": 0.27, "O156": 0.23, "O114": 0.09, "O147": 0.05}}], "included_correction_for_periodic_images_eV": 0.06}], "passivated_in_HSE06": [{"charge": "0", "net_spin_moment_mu_B": 0, "atoms": [{"atom": "F199", "bonds_angstrom": {"Hf81": 2.056, "Hf78": 2.303}, "bond_angles_degrees": [113.3], "iao_charge": -0.53}], "new_bonds_angstrom": {"Hf78–F199": 2.3, "Hf81–F199": 2.06}, "largest_move_of_a_host_atom_angstrom": {"within 5 Å": 0.04, "beyond": 0.03}, "included_correction_for_periodic_images_eV": 0.0, "near_atoms_angstrom": {"F199": [0.0, 0.0, 0.0], "Hf81": [0.97, 1.44, -1.1], "Hf78": [-2.03, -0.61, -0.89], "O96": [-1.36, 1.26, -1.73], "O156": [-1.41, -2.23, -0.08], "O189": [-0.21, 2.83, 0.06], "H196": [-0.31, 2.75, 1.01], "O163": [0.79, 0.5, -3.07], "O111": [-1.39, -1.14, -2.7], "O165": [2.64, -1.6, -1.08], "S34": [-0.02, -1.58, 2.93], "O147": [2.78, 0.86, -1.8], "S44": [1.56, 1.16, 2.91], "S37": [-1.62, 1.17, 2.92], "O101": [-3.55, 0.41, 0.31], "O136": [2.41, 2.77, -0.28], "H195": [-3.39, 1.19, 0.84]}}], "run_times": ["r²SCAN relaxation in our DFT code, 6 runs (197 to 198 atoms): 143 to 733 s each on 16 vCPUs (AMD EPYC).", "search of the defect's forms with the learned potential PET-MAD, 2 runs (197 atoms): 154 to 160 s each on 16 vCPUs (AMD EPYC).", "r²SCAN single point with a search for lower states in our DFT code, 3 runs (197 to 198 atoms): 217 to 332 s each on 16 vCPUs (AMD EPYC).", "r²SCAN rough single points on the proposed forms in our DFT code, 2 runs (197 atoms): 91 to 146 s each on 16 vCPUs (AMD EPYC, Intel Xeon).", "HSE06 relaxation in our DFT code (198 atoms): 1,190 s on 16 vCPUs (AMD EPYC).", "HSE06 single point with a search for lower states in our DFT code, 3 runs (197 to 198 atoms): 55 to 60 s each on one H200.", "HSE06 relaxation in our DFT code, 2 runs (197 atoms): 24 to 67 s each on one H100.", "HSE06 relaxation in our DFT code, 2 runs (197 atoms): 25 to 69 s each on one H200.", "HISS single point with a search for lower states in our DFT code, 3 runs (197 to 198 atoms): 78 to 93 s each on one H100.", "HISS single point with a search for lower states in our DFT code (197 atoms): 75 s on one H200.", "TASK single point with a search for lower states in our DFT code, 3 runs (197 to 198 atoms): 349 to 727 s each on 16 vCPUs (AMD EPYC).", "r²SCAN relaxation in our DFT code, 2 runs (197 atoms): 17 to 18 s each on one H100.", "r²SCAN single point with a search for lower states in our DFT code (197 atoms): 17 s on one H100.", "HSE06 single point with a search for lower states in our DFT code (197 atoms): 56 s on one H100."]}